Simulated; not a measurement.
{"formula": "Mg6FeO8", "space_group": "Fm-3m", "property": "lattice thermal conductivity", "of": {"temperature_K": 600}, "method": {"name": "the phonons' Boltzmann equation with three-phonon, four-phonon and isotope scattering but none by spins, and wave-like tunnelling between branches, on forces from r²SCAN+U", "program": "The DFT code, phono3py 4.13 and FourPhonon 1.3, with our own scripts for the force constants", "known_error": "Our test against measurement left out runs that failed such a check."}, "notes": ["The crystal is taken as perfectly ordered, and any mixing of its elements on one kind of site, as in a solid solution, would usually lower the conductivity, and greatly if their masses differ widely.", "An element's sites are numbered in the order in which the structure lists them.", "Wavevectors q are in the reciprocal axes of the conventional cell.", "The remaining notes are on the crystal's structure and ground state.", "In our tests on oxides, the gap in r²SCAN with a U missed measured ones by 0.5 eV on average, and was about as often too wide as too narrow.", "r²SCAN+U can choose the wrong magnetic order, or give one to a crystal that really has none."], "caution": "Some of these results are doubtful; see the notes after them.", "values": {"conductivity_W_per_m_K": null}, "structure": {"cell": {"a": 8.35}, "sites": [["Mg", "24d", 0, 0.25, 0.25], ["Fe", "4a", 0, 0, 0], ["O", "8c", 0.25, 0.25, 0.25], ["O", "24e", 0.2282, 0, 0]], "relaxed_in": "r²SCAN+U (U = 2.5 eV on Fe)", "starting_structure": "a calculated one, made by putting other elements into a structure from the Materials Project or the Crystallography Open Database and relaxing it with the learned potential PET-OMat"}, "ground_state": {"method": "r²SCAN+U", "program": "dft", "energy_above_hull_meV_per_atom": 19, "magnetic_order": "antiferromagnetic"}, "notes_on_the_results": {"notes": ["Those differ slightly, which adds to the error of any difference between the runs, and can by itself fail a check.", "The conductivity isn't settled, since the fitted force constants miss the cubic forces by 32.8%, where the limit is 25%. That is a failure of the fit, which in a magnet or a metal can come of the electrons changing their state as the atoms move.", "The solution itself came to 7.87 W/(m K), as a mean over directions. That and the figures below may be far off, and count as no values. The force constants were fitted to the forces in 20 randomly displaced supercells, with Born charges found by perturbation theory with PBEsol+U, on the crystal as relaxed in that, with a U of 3.5 eV on Fe.", "The forces are those of the antiferromagnetic state that was calculated, at 0 K. Its spins or orbitals then have less symmetry than the crystal, so the fit averages the force constants over their domains, and misses the harmonic forces by 4.9%. Heat that the spins carry is left out, and so is their scattering of phonons. That scattering would lower the lattice's part, above all where the spins are disordered. In our test at 300 K, MnF₂, MnO and MnTe, and NiO and Fe₂O₃ with a U, came out at 0.7 to 1.4 times their measured conductivities, but Cr₂O₃ at 3.4 times.", "The heat capacity is 3.92 MJ/(m³ K). In displacements as large as classical thermal motion's, the cubic forces are 20% of the harmonic ones. The strongest bonds set that figure, which says little of a loosely held atom. Over all the modes, most of which carry little heat, the phonons' widths are on average 2.3% of their frequencies. Four-phonon collisions make 9% of the scattering of those that carry the heat.", "Half of the heat is carried by phonons below 128 cm⁻¹, and nine tenths below 418, in a spectrum that reaches 693. Half is carried by free paths of over 13 nm, in modes that hold 0.94% of the heat capacity. Half is carried by phonons that are faster than 5.1 km/s, and half by those that live longer than 2.4 ps. These medians follow whichever modes still carry the heat, so more scattering can raise them.", "By frequency, 36% of the heat is carried below 100 cm⁻¹, and from there, in steps of 50 cm⁻¹, the shares are 23, 13, 6, 3, 4, 4, 4 and 3%, with 5% above 500. By branch, counted from the lowest at each wavevector, the first 6 carry 16, 32, 26, 1, 1 and 2%, and the other 39 together 22%.", "These are the 8 modes with the largest shares of the heat on this mesh of 729 wavevectors, each with its number of equivalent wavevectors, its frequency, speed and lifetime, and their joint share: branch 3 at q = (1/9, 1/9, 1/9), ×8, 70 cm⁻¹, 9.0 km/s, 16 ps, 11.0%; branch 1 at q = (2/9, 0, 0), ×6, 50 cm⁻¹, 5.5 km/s, 26 ps, 4.7%; branch 2 at q = (2/9, 0, 0), ×6, 50 cm⁻¹, 5.5 km/s, 26 ps, 4.7%; branch 2 at q = (2/9, 2/9, 0), ×12, 71 cm⁻¹, 5.7 km/s, 15 ps, 4.7%; branch 2 at q = (4/9, 2/9, 0), ×24, 111 cm⁻¹, 5.4 km/s, 7.4 ps, 3.3%; branch 3 at q = (2/9, 2/9, 0), ×12, 111 cm⁻¹, 8.3 km/s, 4.0 ps, 2.6%; branch 3 at q = (1/3, 1/9, 1/9), ×24, 128 cm⁻¹, 8.2 km/s, 2.1 ps, 2.5%; branch 2 at q = (1/3, 1/9, 1/9), ×24, 80 cm⁻¹, 5.1 km/s, 4.9 ps, 2.3%. The modes nearest Γ also stand for the longer waves that the mesh misses, so their shares, and those of the lowest frequencies, depend on the mesh.", "It would be 10% higher without four-phonon scattering, 2% higher with one isotope of each element, and the same by relaxation times. Tunnelling between modes gives 14% of it, or 1.1 W/(m K), which is left out of the shares of the heat above. Our own correction for the longest sound waves, which phono3py's mesh samples poorly, gives 10% of the conductivity. In grains of 100 nm, whose walls scatter every phonon, it is 6.23 W/(m K), or 79% as much. That includes 1.1 W/(m K) of tunnelling, which was calculated again with the walls' scattering added to the modes' widths. Of the heat in those grains, tunnelling aside, half is carried below 161 cm⁻¹ and nine tenths below 446, and the lowest three branches carry 67%. Tunnelling isn't calculated again for the mean values without four-phonon scattering and with one isotope of each element, but is held at 1.1 W/(m K).", "By the fitted force constants, the lowest optical mode at Γ is 226 cm⁻¹, with 95% of its kinetic energy on Mg; and the lowest mode of the waves that double the cell, at L, is 145 cm⁻¹, moving the atoms mostly across the wavevector, with 40% of its kinetic energy on Mg, 35% on O (29% on O2) and 25% on Fe. A mode can be low because its atoms are heavy, so these shares needn't show which atom is held most loosely.", "A separate calculation of its harmonic spectrum, by frozen waves, found no imaginary mode at its own wavevectors."]}, "run_times": {"this_property": ["Drawing of randomly displaced supercells: 1 s on 4 vCPUs (AMD EPYC).", "r²SCAN+U single point, 17 runs (spin-polarised): from 44 s (90 atoms, 4 k-points) to 17 min (150 atoms, 2×2×2 k-mesh) on 16 vCPUs (AMD EPYC), summing to 67 min.", "r²SCAN+U single point, with its SCF unconverged, 7 runs (spin-polarised): from 8.5 min (150 atoms, 2 k-points) to 31 min (150 atoms, 6 k-points) on 16 vCPUs (AMD EPYC), summing to 2.3 h.", "r²SCAN+U single point, 7 runs (spin-polarised): from 17 min (150 atoms, 2 k-points) to 65 min (150 atoms, 6 k-points) on 32 vCPUs, summing to 4.0 h.", "PBEsol+U single point, 2 runs (30 atoms, 32 k-points, spin-polarised): 14 to 24 s each on 4 vCPUs (AMD EPYC).", "PBEsol+U search for the lowest filling of the orbitals (30 atoms, 8 k-points, spin-polarised, light settings): 1.7 min on 4 vCPUs (AMD EPYC).", "PBEsol+U relaxation, 2 runs (30 atoms, spin-polarised): 16 s (32 k-points, 6 steps) and 20 s (150 k-points, 2 steps) on 16 vCPUs (AMD EPYC).", "PBEsol+U single point with band energies, 2 runs (30 atoms, 150 k-points, spin-polarised): 24 s (bands at 5 k-points) and 31 s (bands at 79 k-points) on 16 vCPUs (AMD EPYC).", "PBEsol+U DFPT permittivity and Born charges with their ground state (30 atoms, 72 k-points, further k-points of its own for the field's response, spin-polarised): 2.3 min on 16 vCPUs (AMD EPYC).", "phono3py and FourPhonon, phonon Boltzmann transport with three-phonon scattering and randomly sampled four-phonon processes, after a fit of force constants to given forces (15 atoms, 729 three-phonon q-points): 3.4 min on 16 vCPUs (AMD EPYC).", "Together these used 185 vCPU-hours."]}}